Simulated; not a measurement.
{"formula": "Ta4V2C3As3", "space_group": "C2/c", "property": "plasma frequency and Fermi velocity", "method": {"name": "r²SCAN", "program": "The DFT code and BoltzTraP2 26.3.1", "known_error": "In our tests on 28 metals, its plasma frequencies missed the measured ones by 13% in the median and were mostly too high, most of all in the magnets Fe and FeSn, at 1.7 and 2.6 times the measured."}, "notes": ["BoltzTraP2 interpolated the bands from 3944 irreducible k-points. The sums over the Fermi surface are at 300 K, without spin–orbit coupling. The plasma frequency is Drude's, unscreened. All electrons are taken to have one mean free path λ, which isn't calculated. Correlations that make electrons heavier are left out.", "These are the figures of the magnetic order that is given, and can change much with that order."], "caution": "The crystal's structure or ground state is in some doubt; see the notes after the results.", "structure": {"cell": {"a": 9.795, "b": 5.654, "c": 12.119, "beta": 105.65}, "sites": [["Ta", "8f", 0.1153, 0.0873, 0.0967], ["Ta", "8f", 0.2196, 0.0812, 0.4033], ["V", "8f", 0.0512, 0.4191, 0.9129], ["C", "4c", 0.25, 0.25, 0], ["C", "8f", 0.0834, 0.2504, 0.5], ["As", "4e", 0, 0.8945, 0.25], ["As", "8f", 0.1555, 0.4277, 0.2504]], "relaxed_in": "r²SCAN", "starting_structure": "a calculated one from the Open Quantum Materials Database"}, "values": {"plasma_frequency_eV": 2.35, "rms_fermi_velocity_1e5_m_per_s": 2.46, "resistivity_times_mean_free_path_1e-16_ohm_m2": 23.8, "lowest_plasma_frequency_eV": 2.22, "highest_plasma_frequency_eV": 2.41, "resistivity_times_mean_free_path_along_best_axis_1e-16_ohm_m2": 22.3, "resistivity_times_mean_free_path_along_worst_axis_1e-16_ohm_m2": 27.0}, "ground_state": {"method": "r²SCAN", "program": "dft", "energy_above_hull_meV_per_atom": 23, "magnetic_order": "antiferromagnetic"}, "notes_on_the_results": {"notes": ["The plasma frequency is 2.41 eV along b, 2.39 at 11° from a and 2.22 at 11° from the normal to the ab plane, with a root mean square of 2.35. On their own k-mesh, these sums have 0.47 states per eV and atom at the Fermi level.", "The resistivity times λ is 22.3 × 10⁻¹⁶ Ω m² along b, 22.7 at 2° from a and 27.0 at 2° from the normal to the ab plane, with a harmonic mean of 23.8.", "The remaining notes are on the crystal's structure and ground state.", "Only some starts reach its moments, and DFT often gives such a metal moments that the real one lacks, so this one's may not be real."]}, "run_times": {"this_property": ["r²SCAN single point with band energies, 18 runs (24 atoms, 288 k-points, spin-polarised): from 2.0 min (bands at 69 k-points) to 6.4 min (bands at 493 k-points) on 16 vCPUs, summing to 84 min.", "BoltzTraP2, band interpolation and Boltzmann transport, 4 runs (24 atoms, 20 bands): from 4 s (69 irreducible k-points) to 11 s (1,392 irreducible k-points) on 4 vCPUs (Intel Xeon), summing to 24 s.", "BoltzTraP2, band interpolation and Boltzmann transport (24 atoms, 20 bands, 3,944 irreducible k-points): 49 s on 32 vCPUs (Intel Xeon).", "Together these used 23 vCPU-hours."]}}